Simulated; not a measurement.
{"formula": "CuScGeSe3", "space_group": "Cmcm", "property": "Bader charges", "method": {"name": "r²SCAN, with Bader's analysis of the density", "program": "our DFT code", "known_error": "In our tests on over 100 crystals, our DFT code's and VASP's mean charges of an element differed by 0.01 e in the median, and by about 0.3 e at most, in perchlorates, where our DFT code's match a calculation with all the electrons."}, "notes": ["A Bader charge is not an oxidation state: in a salt it's usually smaller, and in an alloy it also counts how the atoms share the space.", "Our own script averages the atoms' charges, and gives any maximum of the density on a bond between two like atoms of a non-metal or metalloid to those atoms.", "The remaining notes are on the crystal's structure and ground state.", "r²SCAN puts Cu's and Ag's filled d levels too high, so such a compound's gap is typically 0.6 to 1.1 eV too narrow, and can close."], "caution": "The crystal's structure or ground state is in some doubt; see the notes after the results.", "structure": {"cell": {"a": 3.781, "b": 13.653, "c": 10.18}, "sites": [["Cu", "4c", 0, 0.4621, 0.25], ["Sc", "4a", 0, 0, 0], ["Ge", "4c", 0, 0.8138, 0.25], ["Se", "4c", 0, 0.0737, 0.25], ["Se", "8f", 0, 0.361, 0.0542]], "relaxed_in": "r²SCAN", "starting_structure": "a calculated one from the Open Quantum Materials Database"}, "values": {"mean_charges_e": {"Cu": 0.26, "Sc": 1.76, "Ge": 0.71, "Se": -0.91}, "mean_basin_volumes_Å3": {"Cu": 12.5, "Sc": 10.7, "Ge": 21.0, "Se": 29.1}}, "ground_state": {"method": "r²SCAN", "program": "our DFT code", "energy_above_hull_meV_per_atom": 140, "magnetic_order": "none"}, "notes_on_the_results": {"notes": ["The remaining notes are on the crystal's structure and ground state.", "The crystal's relaxation moved far from the starting structure."]}, "run_times": {"this_property": ["Our DFT code, r²SCAN single point with Bader charges (12 atoms, 160 k-points): 40 s on 4 vCPUs (AMD EPYC)."]}}